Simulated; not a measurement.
{"formula": "UOI3", "space_group": "C2/m", "property": "effective masses", "method": {"name": "r²SCAN+rVV10 without spin–orbit coupling or phonons, as the bare bands' conductivity masses, averaged over each edge's carriers at 300 K", "program": "The DFT code and BoltzTraP2 26.3.1"}, "notes": ["A carrier's mass is the harmonic mean over directions.", "The distance to the next band is the least at one k-point, among the states within 0.1 eV of the edge.", "The masses are averaged over magnetic domains.", "The moments are held in their order, which a real crystal may have lost at 300 K. Another order, even of nearly the same energy, can halve or double a heavy mass.", "Values are capped at 50 mₑ. A heavier mass is only rough, and the interpolation's noise can make it far too light.", "In reality an actinide's 5f bands are much changed by spin–orbit coupling and by correlation, which are left out, so the figures for any edge that is made of them are only a rough guide.", "The remaining notes are on the crystal's structure and ground state.", "A partly filled 5f shell has several states in r²SCAN, and a calculation can end in one that is up to 0.1 eV per atom above the lowest, with another gap and another ranking of the magnetic orders.", "The ground state's moments on uranium are the spins alone, without the orbital moments that spin–orbit coupling brings. The real moments on uranium, and their order, may be quite different, or they may vanish.", "r²SCAN puts the filled 5f levels of uranium too high and the empty ones too low, so the real gap may be much wider than r²SCAN's, as it was by 1.5 to 2 eV in our tests of three dioxides.", "With spin–orbit coupling a gap in r²SCAN+rVV10 is usually too narrow, so it needn't be nearer the real one than the gap without.", "r²SCAN+rVV10 can choose the wrong magnetic order, or give one to a crystal that really has none."], "caution": "Some of these results are doubtful; see the notes after them.", "structure": {"cell": {"a": 18.675, "b": 4.052, "c": 10.299, "beta": 118.8}, "sites": [["U", "4i", 0.1978, 0, 0.3276], ["O", "4i", 0.2752, 0, 0.5816], ["I", "4i", 0.0424, 0, 0.3249], ["I", "4i", 0.3383, 0, 0.2824], ["I", "4i", 0.3808, 0, 0.9378]], "relaxed_in": "r²SCAN+rVV10", "starting_structure": "a guess, made by putting other elements into another crystal's structure, and relaxing or resizing it with learned potentials"}, "values": {"electron_mass_mₑ": 31, "electron_masses_by_direction_mₑ": {"along b": 14, "at 5° from a": 48, "at 5° from the normal to the ab plane": "over 50"}, "electron_density_of_states_mass_mₑ": 12, "effective_density_of_conduction_states_at_300_K_per_cm3": 1.1e+21, "distance_to_the_next_conduction_band_of_its_spin_eV": 0.08, "hole_mass_mₑ": 1.4, "hole_masses_by_direction_mₑ": {"along b": 0.54, "at 14° from a": 3.8, "at 14° from the normal to the ab plane": 13}, "hole_density_of_states_mass_mₑ": 3.3, "effective_density_of_valence_states_at_300_K_per_cm3": 1.5e+20, "distance_to_the_next_valence_band_of_its_spin_eV": 0.01}, "ground_state": {"method": "r²SCAN+rVV10", "program": "dft", "energy_above_hull_meV_per_atom": 0, "magnetic_order": "antiferromagnetic"}, "notes_on_the_results": {"notes": ["Electrons: 13.7 mₑ along b, 48.3 at 5° from a and 270 at 5° from the normal to the ab plane, with a harmonic mean of 30.7. Their density-of-states mass, with all bands and valleys, is 12.2 mₑ. At the edge's own wavevector, the next band of its spin lies 0.23 eV higher. Among the states within 0.1 eV of the edge, that vertical distance falls to about 0.08 eV.", "The gap of these bands, 0.59 eV, is well under HSE06's, 1.38, so their edges may be other states than the real ones, or have other shapes.", "The magnetic cell is twice as large as the crystal's primitive cell. That folds the bands, so the next band can be the same one, brought from another wavevector.", "The remaining notes are on the crystal's structure and ground state.", "Relaxing the crystal in its magnetic order failed or led to another order, so its structure is not its own minimum.", "A distortion to a lower symmetry strains the crystal by up to 0.4% and shifts atoms by up to 0.10 Å, which is averaged out in the structure that is given.", "The ground state's band edges weren't searched for again with spin–orbit coupling, so its gap with that may be too wide."], "on_the_method": {"known_error": "We have no test on magnets or on bands as narrow as its electrons', whose masses depend strongly on the functional, and whose real carriers often hop as small polarons."}}, "run_times": {"this_property": ["r²SCAN+rVV10 single point with band energies, 6 runs (20 atoms, 72 k-points, spin-polarised): from 3.1 min (bands at 27 k-points) to 13 min (bands at 320 k-points) on 16 vCPUs (Intel Xeon), summing to 52 min.", "BoltzTraP2, band interpolation and Boltzmann transport (20 atoms, 26 bands, 590 irreducible k-points): 37 s on 4 vCPUs (AMD EPYC).", "Together these used 14 vCPU-hours."]}}